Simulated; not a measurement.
{"formula": "Li2MnSnS4", "space_group": "Pna2_1", "property": "piezoelectric response", "method": {"name": "r²SCAN, from the Berry phases and stresses of strained cells, the Born charges and the vibrations at Γ, at 0 K, with those charges from Berry phases, and with the electronic permittivity in HSE06, in its magnetic order", "program": "dft", "known_error": "In our tests of r²SCAN on three crystals like wurtzite, d₃₃ was 2 to 20% from the measured one, and a soft crystal's coefficients, or those whose electrons' and atoms' parts largely cancel, can be much further off; none of those tests was on a magnet."}, "notes": ["The coefficients are the independent ones of one domain, in Voigt's notation, with x along a and y in the plane of a and b. e is for a held strain, and d for a free crystal. Both change sign in the inverted crystal.", "The values leave out spin–orbit coupling.", "The remaining notes are on the crystal's structure and ground state.", "r²SCAN can choose the wrong magnetic order, or give one to a crystal that really has none."], "caution": "Some of these results are doubtful; see the notes after them.", "structure": {"cell": {"a": 13.689, "b": 8.01, "c": 6.45}, "sites": [["Li", "4a", 0.0803, 0.2467, 0], ["Li", "4a", 0.1648, 0.9977, 0.4978], ["Mn", "4a", 0.1657, 0.4935, 0.4969], ["Sn", "4a", 0.0852, 0.7441, 0.9961], ["S", "4a", 0.0804, 0.2478, 0.6189], ["S", "4a", 0.0887, 0.7439, 0.6226], ["S", "4a", 0.1669, 0.4983, 0.1215], ["S", "4a", 0.1668, 0.9916, 0.1184]], "relaxed_in": "r²SCAN", "starting_structure": "a calculated one from the Materials Project"}, "values": {"largest_longitudinal_e_C_per_m2": 0.32, "largest_longitudinal_d_pC_per_N": 7.2, "largest_shear_d_pC_per_N": 10.6, "size_of_hydrostatic_d_pC_per_N": 0.5, "largest_longitudinal_g_mV_m_per_N": 106, "largest_thickness_coupling_k2_percent": 2.1, "largest_shear_thickness_coupling_k2_percent": 3.4, "largest_clamped_film_e31f_C_per_m2": 0.29, "largest_harvesting_figure_GPa": 1.2, "e_C_per_m2": {"e15": 0.13, "e24": 0.12, "e31": 0.17, "e32": 0.17, "e33": -0.32}, "d_pC_per_N": {"d15": 9.4, "d24": 7.5, "d31": 3.4, "d32": 4.4, "d33": -7.2}, "elastic_constants_GPa": {"C11": 64.8, "C12": 31.2, "C13": 25.9, "C22": 56.7, "C23": 24.7, "C33": 70.7, "C44": 15.6, "C55": 14.1, "C66": 17.0}}, "ground_state": {"method": "r²SCAN", "program": "dft", "energy_above_hull_meV_per_atom": 0, "magnetic_order": "antiferromagnetic"}, "notes_on_the_results": {"notes": ["Those differ slightly, which adds to the error of any difference between the runs, and can by itself fail a check.", "Perturbation theory here doesn't take r²SCAN with spin, so the electronic permittivity, on which k² and g rest in part, is HSE06's. The field's k-mesh was a little too coarse. So HSE06's response is corrected by half of the change that PBEsol+U shows from that mesh to a converged one, since HSE06's electronic permittivity changed by about that share in our tests. Uncorrected, the mean electronic permittivity is 4.35. In our tests HSE06's electronic permittivity was 5% below the measured one in MnO, and 7 to 25% below PBEsol+U's in four oxides.", "The longitudinal e is largest in size along c, at −0.32 C/m². Of that, +0.48 comes from the electrons with the atoms held, and −0.80 from the atoms' shifts.", "A plate's most nearly longitudinal thickness vibration has a coupling k² of up to 2.1%, with the plate's normal along c. Along it, the static permittivity with the cell held is 7.3, and the stiffness against stretching is 71 GPa. A shear thickness vibration's k² is up to 3.4%, with the normal along (x, y, z) = (0.00, 0.55, 0.83). Its motion is along (x, y, z) = (0.00, 0.89, −0.46), with an e of 0.20 C/m² in size and a stiffness at zero field of 18.4 GPa. The static permittivity along that normal is 7.1.", "In a film that its substrate holds in the plane, the transverse coefficient e₃₁,f, which is the charge on its faces for a stretch in the plane, is up to 0.29 C/m² in size, with the film's normal along c. With that normal, e₃₁,f is +0.29 C/m² for a stretch along (x, y, z) = (0.00, 1.00, 0.00), against +0.28 for one across that. Of the +0.29, −0.44 comes from the electrons with the atoms held, and +0.73 from the atoms' shifts. The harvesting figure e₃₁,f²/ε is up to 1.2 GPa, with the normal along c, where the film's relative permittivity is 7.5.", "In size, the largest longitudinal d is 7.2 pC/N, along c. The largest voltage coefficient g of a plate with electrodes on its faces, which is d over the free crystal's permittivity, both along its normal, is 106 mV m/N, along c. The largest shear coefficient of any cut is 10.6 pC/N in size, with the field along (x, y, z) = (0.00, 0.52, 0.85), and the shear in a plane that contains the field. The hydrostatic coefficient, which is the polarisation that an equal pressure on all sides gives, is 0.5 pC/N in size. For a field along the polar axis, in whichever sense gives the larger result, the least of the three principal strain coefficients is −4.4 pC/N.", "For comparison, the crystal was relaxed again and calculated wholly in PBEsol, with a U of 3.9 eV on Mn. Its volume there is 0.9% smaller. Its gap on the k-mesh is then 2.16 eV. That gives a largest longitudinal e of 0.35 C/m² and d of 9.3 pC/N. That relaxation, and any run in PBEsol with phonons or Berry phases, count in this record's times, but not in its values.", "The remaining notes are on the crystal's structure and ground state.", "Without a U, the gap in r²SCAN of a compound with moments on an open d shell can be several times too narrow."]}, "run_times": {"this_property": ["r²SCAN finite-difference Γ-point phonons with their ground state (32 atoms, 24 k-points, spin-polarised): 37 min on 16 vCPUs (Intel Xeon).", "r²SCAN single point with Berry-phase polarisation, 56 runs (32 atoms, spin-polarised): from 31 s (24 k-points) to 2.6 min (60 k-points) on 16 vCPUs, summing to 76 min.", "HSE06 single point (32 atoms, 8 k-points, spin-polarised): 1.9 min on 16 vCPUs (Intel Xeon).", "HSE06 DFPT permittivity and Born charges with their ground state (32 atoms, 8 k-points, spin-polarised): 60 min on 32 vCPUs (Intel Xeon).", "PBEsol+U single point (32 atoms, 18 k-points, spin-polarised): 72 s on 4 vCPUs (Intel Xeon).", "PBEsol+U single point, 2 runs (32 atoms, 60 k-points, spin-polarised): 43 to 63 s each on 16 vCPUs (Intel Xeon).", "PBEsol+U single point with band energies, 5 runs (32 atoms, 60 k-points, spin-polarised): from 28 s (bands at 5 k-points) to 3.7 min (bands at 102 k-points) on 16 vCPUs (Intel Xeon), summing to 8.3 min.", "PBEsol+U DFPT permittivity and Born charges with their ground state (32 atoms, 8 k-points, spin-polarised): 6.0 min on 16 vCPUs (Intel Xeon).", "PBEsol+U DFPT permittivity and Born charges with their ground state (32 atoms, 24 k-points, further k-points of its own for the field's response, spin-polarised): 6.7 min on 16 vCPUs (Intel Xeon).", "PBEsol+U relaxation (32 atoms, 18 k-points, spin-polarised, 5 steps): 42 s on 16 vCPUs (Intel Xeon).", "PBEsol+U DFPT Γ-point phonons, permittivity and Born charges with their ground state (32 atoms, 24 k-points, further k-points of its own for the field's response, spin-polarised): 20 min on 16 vCPUs (Intel Xeon).", "PBEsol+U single point with Berry-phase polarisation, 7 runs (32 atoms, 32 k-points, spin-polarised): 21 to 86 s each on 16 vCPUs (Intel Xeon), summing to 5.5 min.", "Together these used 76 vCPU-hours."]}}